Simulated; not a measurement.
{"formula": "HfPd2Zn", "space_group": "P4/mmm", "property": "plasma frequency and Fermi velocity", "method": {"name": "r²SCAN", "program": "The DFT code and BoltzTraP2 26.3.1", "known_error": "In our tests on 28 metals, its plasma frequencies missed the measured ones by 13% in the median and were mostly too high, most of all in the magnets Fe and FeSn, at 1.7 and 2.6 times the measured."}, "notes": ["BoltzTraP2 interpolated the bands from 288 irreducible k-points. The sums over the Fermi surface are at 300 K, without spin–orbit coupling. The plasma frequency is Drude's, unscreened. All electrons are taken to have one mean free path λ, which isn't calculated. Correlations that make electrons heavier are left out."], "structure": {"cell": {"a": 3.291, "c": 5.981}, "sites": [["Hf", "1a", 0, 0, 0], ["Pd", "2h", 0.5, 0.5, 0.2613], ["Zn", "1b", 0, 0, 0.5]], "relaxed_in": "r²SCAN", "starting_structure": "a calculated one from the Alexandria database"}, "values": {"plasma_frequency_eV": 4.97, "rms_fermi_velocity_1e5_m_per_s": 5.29, "resistivity_times_mean_free_path_1e-16_ohm_m2": 11.1, "lowest_plasma_frequency_eV": 4.29, "highest_plasma_frequency_eV": 5.28, "resistivity_times_mean_free_path_along_best_axis_1e-16_ohm_m2": 10.9, "resistivity_times_mean_free_path_along_worst_axis_1e-16_ohm_m2": 11.7}, "ground_state": {"method": "r²SCAN", "program": "dft", "energy_above_hull_meV_per_atom": 68, "magnetic_order": "none"}, "notes_on_the_results": {"notes": ["The plasma frequency is 5.28 eV in the ab plane and 4.29 along c, with a root mean square of 4.97. On their own k-mesh, these sums have 0.55 states per eV and atom at the Fermi level.", "The resistivity times λ is 10.9 × 10⁻¹⁶ Ω m² in the ab plane and 11.7 along c, with a harmonic mean of 11.1.", "The remaining notes are on the crystal's structure and ground state.", "The crystal lies 68 meV per atom above another structure of this formula, one from OQMD in space group Pmmn."]}, "run_times": {"this_property": ["r²SCAN single point with band energies, 3 runs (4 atoms, 648 k-points): from 10 s (bands at 288 k-points) to 26 s (bands at 320 k-points) on 4 vCPUs, summing to 50 s.", "BoltzTraP2, band interpolation and Boltzmann transport, 2 runs (4 atoms, 3 bands): 8 s (288 irreducible k-points) and 9 s (126 irreducible k-points) on 4 vCPUs (AMD EPYC).", "Together these used 4.5 vCPU-minutes."]}}